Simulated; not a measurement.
{"formula": "Sr3Y3MgTe8", "space_group": "R-3m", "property": "optical response and colour of a metal", "method": {"name": "r²SCAN+rVV10", "program": "dft", "known_error": "In our tests on 21 metals, its reflectance near 633 nm missed the measured one by 4 percentage points in the median, but by 19 to 28 in copper, TiN and AuAl₂, and in an earlier test by 38 in VN."}, "notes": ["The spectrum is that of independent particles, without local fields or spin–orbit coupling. The free electrons' damping isn't calculated, but taken as 0.1 eV. The transitions between bands are smeared by 0.1 eV, and their lifetimes, which would smooth peaks and dips, are left out.", "A reflectance is a flat surface's at normal incidence, and the colour is that of its mirror reflection in daylight. They and ε are means over polarisations. The film is free-standing and has that mean ε, and the sunlight is AM1.5G. The sphere is far smaller than the wavelength, and a value for a range is a mean over photon energy.", "The lowest plasmon is taken as the first energy at which ε₁ rises through zero with an ε₂ under 2, or under 5 if that zero is sharp. The strongest peak of energy loss can lie far higher."], "structure": {"cell": {"a": 8.844, "c": 22.606}, "sites": [["Sr", "9d", 0.5, 0, 0.5], ["Y", "9e", 0.5, 0, 0], ["Mg", "3a", 0, 0, 0], ["Te", "6c", 0, 0, 0.256], ["Te", "18h", 0.1653, 0.8347, 0.0753]], "relaxed_in": "r²SCAN+rVV10", "starting_structure": "a calculated one from the Alexandria database"}, "values": {"unscreened_plasma_energy_of_free_electrons_eV": 2.22, "least_unscreened_plasma_energy_over_polarisations_eV": 2.11, "polarisation_of_plasmon_and_onset": "none, as they are those of the mean ε", "lowest_plasmon_eV": 0.83, "interband_onset_eV": null, "width_of_clear_window_above_plasmon_eV": 0.24, "reflectance_percent": {"450 nm": 30, "550 nm": 22, "633 nm": 20, "650 nm": 20}, "permittivity_at_633_nm": {"ε1": 6.9, "ε2": 0.54}, "interband_ε2": {"0.5 eV": 0.21, "0.75 eV": 0.05, "1 eV": 0.61, "1.25 eV": 0.62, "1.5 eV": 0.18, "2 eV": 0.5, "3 eV": 5.6, "5 eV": 9.2}, "colour_CIELAB": {"L*": 55, "a*": 1, "b*": -11, "C*": 11}, "sunlight_absorbed_by_an_opaque_piece_percent": 76, "daylight_through_a_10_nm_film_percent": 81, "width_of_hyperbolic_range_eV": 0.0, "absorption_of_a_small_sphere_in_water_um2_per_um3": {"400 to 700 nm": 2.4, "700 to 1350 nm": 1.8}, "mean_interband_ε2_from_800_to_2500_nm": 0.36}, "ground_state": {"method": "r²SCAN+rVV10", "program": "dft", "energy_above_hull_meV_per_atom": 50, "magnetic_order": "none"}, "notes_on_the_results": {"notes": ["The free electrons' plasma energy is 2.22 eV (2.3 across c and 2.1 along c). With the transitions between bands, the lowest plasmon lies at 0.83 eV, where the mean ε₁ rises through zero and ε₂, with the free electrons' part, is 0.91. By axis, the lowest plasmons are: 0.84 eV across c and 0.81 eV along c.", "Up to 8 eV, the mean ε₂ of the transitions between bands has local peaks of 1.1 at 1.1 eV, 9.2 at 3.2 eV and 10 at 5.4 eV. It is already over 1 at 0.3 eV, the lowest energy that is looked at, so no onset is given. But it falls under 1 higher up. Counting only energies below 5 eV, it stays there longest from 1.17 eV, and that stretch ends at 2.57 eV. It stays under 1 from the plasmon up to 1.07 eV, which is a clear window of 0.24 eV.", "Between 0.5 and 5 eV, a small sphere of it in water absorbs with its most prominent peak at 0.70 eV, where its cross-section for each volume is 45 μm² per μm³ and ε is −3.6 + 1.5i for the polarisation that absorbs most. The sphere's plasmon needs ε₁ near −3.5 and a small ε₂.", "From 5.97 eV to 6.22 eV, ε₁ is negative for one polarisation and positive for another. But to count as hyperbolic it has to be larger in size than ε₂ in both, and no such range is 0.05 eV wide. Within that stretch it comes nearest at 6.14 eV, where ε is −0.88 + 8.2i across c and 0.90 + 8.7i along c.", "The remaining notes are on the crystal's structure and ground state.", "The ground state's Fermi level lies about 0.5 eV above a gap of about 1.2 eV, with 1 electron between them for every 15 atoms."]}, "run_times": {"this_property": ["r²SCAN+rVV10 single point with independent-particle optics (15 atoms, 5×5×5 k-mesh, 269 bands, k·p interpolation between the k-points): 38 s on 16 vCPUs (AMD EPYC)."]}}